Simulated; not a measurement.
{"formula": "V0.75Nb0.25Pt2", "space_group": "Immm", "property": "random alloy", "of": {"alloy": "V1-xNbxPt2", "x": 0.25}, "method": {"name": "r²SCAN on a special quasirandom cell of 60 atoms, at 0 K and without the entropy of mixing", "program": "The DFT code, and icet 4.0 for the arrangement", "known_error": "We have no test on such alloys, and in our tests on eight alloys of two metals, the mixing energy missed the measured or fitted one by 17 meV per atom on average, and by 48 in Cu–Au."}, "notes": ["In our tests on metals, r²SCAN made strong magnets' moments 14% too large on average, and gave moments to many that have no magnetic order, which can also shift a mixing energy.", "The distances are means over each shared site's 12 nearest atoms.", "The formation energy is relative to bcc V, bcc Nb and fcc Pt.", "Our list of phases has no other structure of this formula, so none was compared."], "structure": {"cell": {"a": 2.758, "b": 3.853, "c": 8.403}, "sites": [[{"V": 0.75, "Nb": 0.25}, "2a", 0, 0, 0], ["Pt", "4i", 0, 0, 0.3378]], "relaxed_in": "r²SCAN", "starting_structure": "one between the relaxed VPt2 and NbPt2, both begun in the structure of VPt2, which is a measured one from the Crystallography Open Database"}, "values": {"mixing_energy_meV_per_atom": 4.6, "interaction_parameter_eV_per_shared_site": 0.073, "formation_energy_eV_per_atom": -0.649, "net_spin_moment_μB_per_atom": null, "mean_sizes_of_spin_moments_in_atomic_spheres_μB": {"V": 1.07}, "density_g_per_cm3": 16.8, "volume_Å3_per_atom": 14.88, "volume_above_vegards_law_percent": 0.1, "mean_nearest_neighbour_distances_Å": {"V–V": 2.7, "V–Nb": 2.82, "V–Pt": 2.75, "Nb–Nb": 2.9, "Nb–Pt": 2.77}}, "ground_state": {"method": "r²SCAN", "program": "dft", "energy_above_hull_meV_per_atom": 12}, "notes_on_the_results": {"notes": ["Among measured and predicted phases the hull is of VPt2 (Immm), NbPt3 (Pmmn) and VPt (Pmma), and lies 7 meV per atom below the end members in this structure, from which the mixing energy is taken.", "The mixing energy takes the end members on the cell's own k-points, and would be 4.8 meV per atom with them on their usual meshes. In our tests on small cells of metals, the k-points left errors of up to 4 meV per atom in the mixing energy.", "The cell's spins were started in the antiferromagnetic order that was found for VPt2. No other start was tried, so a lower state may exist, and a real alloy's spins may be disordered. The mixing energy is taken from each end member's own lowest state, which for NbPt2 has no moments.", "The cell's net moment of 0.02 μB per atom doesn't count as a value, since it depends on how this one arrangement shares the atoms between the two directions of spin.", "The structure is the supercell's average, in VPt2's symmetry, and the atoms lie up to 0.08 Å from its sites. A learned potential took the relaxation's first steps, and DFT finished it."]}, "run_times": {"this_property": ["r²SCAN single point, 26 runs: from 2 s (3 atoms, 648 k-points, light settings) to 3.8 min (6 atoms, 480 k-points, spin-polarised, light settings) on 4 vCPUs, summing to 15 min.", "r²SCAN single point, 2 runs (6 atoms, spin-polarised): 47 s (972 k-points) and 1.7 min (1,200 k-points) on 16 vCPUs (AMD EPYC).", "r²SCAN single point (60 atoms, 120 k-points, spin-polarised): 48 min on 32 vCPUs (AMD EPYC).", "r²SCAN relaxation, 5 runs (3 atoms, 960 k-points, 6 steps): from 17 s to 2.4 min (spin-polarised) on 4 vCPUs, summing to 6.7 min.", "r²SCAN relaxation, 9 runs: from 36 s (3 atoms, 4,608 k-points, 7 steps) to 1.7 h (60 atoms, 48 k-points, spin-polarised, 6 steps) on 16 vCPUs, summing to 2.1 h.", "r²SCAN relaxation, with its SCF unconverged, 2 runs (6 atoms, 432 k-points, spin-polarised): 61 to 62 s each on 16 vCPUs (AMD EPYC).", "r²SCAN single point with band energies (6 atoms, 972 k-points, bands at 654 k-points, spin-polarised): 27 s on 16 vCPUs (AMD EPYC).", "r²SCAN single point with band energies (3 atoms, 960 k-points, bands at 645 k-points): 11 s on 4 vCPUs (AMD EPYC).", "r²SCAN single point with density of states (6 atoms, 6×6×6 k-mesh, 12×12×12 k-mesh for the density of states, spin-polarised): 12 s on 16 vCPUs (AMD EPYC).", "r²SCAN+SOC single point with density of states (6 atoms, 6×6×6 k-mesh, 12×12×12 k-mesh for the density of states): 60 s on 16 vCPUs (AMD EPYC).", "The learned potential PET-MAD, first guess at the structure, which DFT may not use (3 atoms): 11 s on 4 vCPUs (AMD EPYC).", "The learned potential PET-OMat, relaxations of the shaken end members, with the choice of their supercell (60 atoms): 15 s on 4 vCPUs (AMD EPYC).", "icet and the learned potential PET-OMat, search for a special quasirandom structure, and its relaxation to start DFT from (60 atoms): 20 s on 4 vCPUs (AMD EPYC).", "Together these used 62 vCPU-hours.", "Of these, the runs added for a random alloy's supercell (methods run: r²SCAN, a learned potential) used 62 vCPU-hours.", "A calculation may also rest on runs that weren't added for it.", "Its runs, timed or not, include those on its pure end members."]}}